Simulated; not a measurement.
{"formula": "Nd(NH2SO3)3·2H2O", "space_group": "P-1", "property": "orbital make-up of the electronic states", "method": {"name": "r²SCAN+rVV10, with Löwdin's projections of the states", "program": "our DFT code", "known_error": "In our tests on 61 crystals, our DFT code and VASP agreed within 0.05 eV on a centre and 1 point on a share nine times in ten, but another choice of orbitals often changes a share by 10 to 60% of itself, and typically moves a centre by 0.1 eV, or by 0.3 for an early metal's d and 0.7 for a metal's p."}, "notes": ["Our DFT code projects the states on free atoms' orbitals, made orthogonal by Löwdin's method, and our own script averages over energy, so counts and shares are approximate.", "A shell's centre is the mean energy of the middle 80% of its filled states, over all its element's atoms, and its marks are the means around their 10% and 90% points. Its count includes its share of the bonds, so a formally empty shell has one too.", "What a shell has below the lowest energy that is counted, as in the 2s bands of N, O and F, is left out, so its count can be short.", "Energies are from the valence-band top, and states are counted down to −12 eV. A shell may have gaps between its marks, so its centre is a mean and needn't be a level. Weight in a distant band can pull a mark far out, and the centre too.", "The shares of the highest filled and the lowest empty state are means over any states that are degenerate with them. Those within 0.3 eV can differ, since a flatter band nearby can outweigh that state.", "The rest of the states lies in shells that aren't named, such as most elements' outer s, or in no orbital, as between the atoms. At the lowest empty state it is so large that the named shells are a poor description. Most metals' empty p shells aren't projected on, so their neighbours' counts and shares take in part of that weight.", "The d shell of Nd is wide enough to take in part of the neighbours' states, so its weight in the filled states can be too high.", "The remaining notes are on the crystal's structure and ground state.", "Nd is calculated as trivalent, with its 4f electrons held in the core, so their moment and levels are left out. Its PAW file is pslibrary's, regenerated with an added f projector that was set by agreement with VASP.", "The gap in r²SCAN+rVV10 is usually too narrow, but the 4f levels that are left out, above all Pr's and Tb's, can really lie inside a wide gap, and make the real one narrower still."], "values": {"filled_shells": {"Nd 5d": {"electrons_per_atom": 1.1, "centre_eV": -4.13, "lower_mark_eV": -7.8, "upper_mark_eV": -1.2}, "N 2p": {"electrons_per_atom": 4.2, "centre_eV": -4.14, "lower_mark_eV": -8.1, "upper_mark_eV": -0.2}, "H 1s": {"electrons_per_atom": 0.4, "centre_eV": -6.51, "lower_mark_eV": -8.7, "upper_mark_eV": -3.5}, "S 3p": {"electrons_per_atom": 1.3, "centre_eV": -6.25, "lower_mark_eV": -7.8, "upper_mark_eV": -3.8}, "O 2p": {"electrons_per_atom": 4.9, "centre_eV": -2.76, "lower_mark_eV": -6.6, "upper_mark_eV": -0.4}}, "shares_within_0.3_eV_of_the_valence_band_top_percent": {"O 2p": 67, "N 2p": 30, "the rest": 3}, "shares_within_0.3_eV_of_the_conduction_band_bottom_percent": {"Nd 5d": 79, "O 2p": 6, "S 3p": 3, "H 1s": 2, "N 2p": 1, "the rest": 8}, "shares_of_the_highest_filled_state_percent": {"O 2p": 72, "N 2p": 25, "the rest": 2}, "shares_of_the_lowest_empty_state_percent": {"Nd 5d": 25, "H 1s": 23, "O 2p": 3, "S 3p": 2, "N 2p": 1, "the rest": 46}}, "structure": {"cell": {"a": 7.772, "b": 8.958, "c": 9.172, "alpha": 118, "beta": 94.42, "gamma": 92.16}, "sites": [["Nd", "2i", 0.2227, 0.3763, 0.2147], ["N", "2i", 0.2183, 0.9113, 0.2529], ["N", "2i", 0.2344, 0.3275, 0.6945], ["N", "2i", 0.3211, 0.8669, 0.736], ["H", "2i", 0.1232, 0.9742, 0.3239], ["H", "2i", 0.1341, 0.2396, 0.6236], ["H", "2i", 0.193, 0.4462, 0.7517], ["H", "2i", 0.2823, 0.019, 0.1362], ["H", "2i", 0.3054, 0.0197, 0.964], ["H", "2i", 0.3185, 0.8987, 0.3245], ["H", "2i", 0.3309, 0.3226, 0.8777], ["H", "2i", 0.3871, 0.7847, 0.7624], ["H", "2i", 0.3946, 0.9032, 0.6686], ["H", "2i", 0.5098, 0.3454, 0.9878], ["S", "2i", 0.1364, 0.768, 0.6215], ["S", "2i", 0.1379, 0.7236, 0.1049], ["S", "2i", 0.3944, 0.3223, 0.5847], ["O", "2i", 0.0299, 0.2431, 0.9519], ["O", "2i", 0.0356, 0.7433, 0.738], ["O", "2i", 0.0665, 0.8824, 0.5654], ["O", "2i", 0.1177, 0.6075, 0.1757], ["O", "2i", 0.1709, 0.6039, 0.4859], ["O", "2i", 0.2608, 0.6694, 0.9817], ["O", "2i", 0.3119, 0.0906, 0.0849], ["O", "2i", 0.3226, 0.2866, 0.4183], ["O", "2i", 0.3842, 0.3407, 0.9864], ["O", "2i", 0.4975, 0.1881, 0.5778], ["O", "2i", 0.4833, 0.4931, 0.6796]], "relaxed_in": "r²SCAN+rVV10", "starting_structure": "a calculated one from the Materials Project"}, "ground_state": {"method": "r²SCAN+rVV10", "program": "our DFT code", "energy_above_hull_meV_per_atom": 87, "magnetic_order_without_4f_moments": "none"}, "run_times": {"this_property": ["Our DFT code, r²SCAN+rVV10 single point with density of states (56 atoms, 48 k-points, 7×7×7 k-mesh for the density of states): 2.2 min on 16 vCPUs (AMD EPYC)."]}}